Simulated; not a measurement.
{"material": "amorphous Mg₀.₇Hf₀.₃O₁.₃ on Si", "family": "amorphous insulators on silicon, germanium and other cubic channels", "design": {"channel": "Si", "host": "Mg", "guest": "Hf", "share": 0.3, "nitrogen": 0}, "what": "one periodic stack of amorphous Mg₀.₇Hf₀.₃O₁.₃ and Si(001), with two interfaces", "formula": "Hf17Mg39O89Si88", "method": "A stack is periodic, with two abrupt interfaces on Si(001), and has no native oxide, interlayer, hydrogen or fixed charge. The insulator has just enough extra anions to take the electrons of the faces' cut bonds. The insulator was melted and quenched between the faces by the learned potential PET-MAD, with every mass set to 25 u, under restraints that keep the channel whole, its back bonds free of anions, the anions apart and the film unpolarised. Then r²SCAN relaxed it for up to about eight steps at one k-point, with the channel's inner planes held, and lined up the two sides by the potentials at their atoms. The insulator's edges are medians over 6 cells of the glass alone, which PET-MAD quenched and r²SCAN relaxed. They are from PBE0 with 1/ε∞ of exact exchange, in one snapshot of PET-MAD's zero-point and 300 K vibrations. The channel's edges are HSE06's at r²SCAN's lattice, with the valence edge raised as spin–orbit coupling raises r²SCAN's. The code is our DFT code, but for the channel's lattice and spin–orbit shift and the glass's ε∞, which are VASP's.", "check_against_measurements": {"summary": "This method failed its check, against internal photoemission from one group on 12 channels and photoemission from seven groups on silicon. Between channels, a change in the insulator's conduction edge over the channel's valence edge was 0.68 eV off (root mean square), where 0.5 was allowed and predicting no change gives 0.70. A change of insulator was 0.69 eV off for electrons, against 0.64, and 0.87 for holes, against 0.92. Without silica, both were about twice as far off as predicting no change. Against internal photoemission, the conduction edges of insulators other than silica lay 0.5 eV too low on silicon, on average, and 0.5 eV too high on germanium. Barriers for holes were 0.7 eV too high on average, and Al₂O₃'s and HfO₂'s on silicon 0.9 to 2.3 eV too high. Nine of the alloy channels weren't compared, SiGe among them. The channel's gap, which the barrier for electrons subtracts, is unchecked, as are the density, the permittivity and the bonds.", "properties": {}}, "caveats": ["The potential feels no long-range field, and it sets where the ions near the interface end up, and so the interface's dipole. Melting eight pairs again in r²SCAN moved their mean barriers by up to 0.7 eV, and the standard errors leave that out.", "A stack has a gap if r²SCAN gives it over 0.3 eV at its one k-point. The others are averaged in, and the mean is unsound if they are the majority.", "By our own rule, a cell is partly crystallised if its cations' strongest Bragg peak is over half a perfect crystal's. Glassy ones have 0.15 to 0.4 of it, and some lie between.", "The hybrid's gaps of these glasses can miss those of real films by about 2 eV either way. Silica's is 9.9 eV against a measured 8.9 (Afanas'ev and Stesmans, 2000)."], "against_photoemission": "This very pair wasn't compared. In the check's MgO on Si, the insulator's conduction edge over the channel's valence edge is 0.80 eV below one group's measured value, and the barrier for holes is 0.31 eV above what follows from that group's gap of the insulator. This design may miss by another amount.", "this_stack": {"electron_barrier_ev": 1.543, "hole_barrier_ev": 3.337, "r2scan_gap_at_one_k_point_ev": 1.247}, "mean_of_all_stacks": {"electron_barrier_ev": 1.671, "hole_barrier_ev": 3.21, "percent_with_a_gap": 90.0}, "partly_crystallised": false, "strongest_bragg_peak_of_the_cations": 0.206, "mean_atom_of_the_channel_faces": {"bonds_to_insulator_anions": 2.0, "bonds_to_insulator_cations": 0.0, "bonds_along_the_face": 0.0, "share_with_under_four_bonds": 0.0}, "largest_force_left_ev_angstrom": 0.058, "quench_ps": 14.4, "structure_from_learned_potential": {"lattice_angstrom": [[10.88, 0.0, 0.0], [0.0, 10.88, 0.0], [0.0, 0.0, 31.282]], "sites_fractional": [["Si", 0.9624, 0.9927, 0.4367], ["Si", 0.2515, 0.2864, 0.4404], ["Si", 0.02, 0.527, 0.435], ["Si", 0.2294, 0.7339, 0.4343], ["Si", 0.5317, 0.0243, 0.4367], ["Si", 0.7334, 0.236, 0.4297], ["Si", 0.4692, 0.4769, 0.4274], ["Si", 0.7575, 0.7804, 0.4345], ["Si", 0.1188, 0.3809, 0.3911], ["Si", 0.3663, 0.1276, 0.3996], ["Si", 0.1167, 0.8821, 0.3958], ["Si", 0.3667, 0.628, 0.3887], ["Si", 0.6182, 0.3723, 0.3884], ["Si", 0.8702, 0.1253, 0.3874], ["Si", 0.6212, 0.8815, 0.389], ["Si", 0.8686, 0.6298, 0.3948], ["Si", 0.0003, 0.2507, 0.3477], ["Si", 0.2486, 0.0013, 0.3517], ["Si", 0.9981, 0.752, 0.3498], ["Si", 0.2469, 0.4989, 0.3463], ["Si", 0.4919, 0.2428, 0.3486], ["Si", 0.7485, 0.9994, 0.3452], ["Si", 0.4984, 0.7503, 0.3476], ["Si", 0.7497, 0.5012, 0.349], ["Si", 0.125, 0.125, 0.3043], ["Si", 0.375, 0.375, 0.3043], ["Si", 0.125, 0.625, 0.3043], ["Si", 0.375, 0.875, 0.3043], ["Si", 0.625, 0.125, 0.3043], ["Si", 0.875, 0.375, 0.3043], ["Si", 0.625, 0.625, 0.3043], ["Si", 0.875, 0.875, 0.3043], ["Si", 0.0, 0.0, 0.2608], ["Si", 0.25, 0.25, 0.2608], ["Si", 0.0, 0.5, 0.2608], ["Si", 0.25, 0.75, 0.2608], ["Si", 0.5, 0.0, 0.2608], ["Si", 0.75, 0.25, 0.2608], ["Si", 0.5, 0.5, 0.2608], ["Si", 0.75, 0.75, 0.2608], ["Si", 0.125, 0.375, 0.2174], ["Si", 0.375, 0.125, 0.2174], ["Si", 0.125, 0.875, 0.2174], ["Si", 0.375, 0.625, 0.2174], ["Si", 0.625, 0.375, 0.2174], ["Si", 0.875, 0.125, 0.2174], ["Si", 0.625, 0.875, 0.2174], ["Si", 0.875, 0.625, 0.2174], ["Si", 0.0, 0.25, 0.1739], ["Si", 0.25, 0.0, 0.1739], ["Si", 0.0, 0.75, 0.1739], ["Si", 0.25, 0.5, 0.1739], ["Si", 0.5, 0.25, 0.1739], ["Si", 0.75, 0.0, 0.1739], ["Si", 0.5, 0.75, 0.1739], ["Si", 0.75, 0.5, 0.1739], ["Si", 0.125, 0.125, 0.1304], ["Si", 0.375, 0.375, 0.1304], ["Si", 0.125, 0.625, 0.1304], ["Si", 0.375, 0.875, 0.1304], ["Si", 0.625, 0.125, 0.1304], ["Si", 0.875, 0.375, 0.1304], ["Si", 0.625, 0.625, 0.1304], ["Si", 0.875, 0.875, 0.1304], ["Si", 0.0045, 0.9999, 0.0858], ["Si", 0.2514, 0.2455, 0.0869], ["Si", 0.0039, 0.5005, 0.0885], ["Si", 0.2492, 0.7508, 0.0848], ["Si", 0.5014, 0.0007, 0.0853], ["Si", 0.7461, 0.2507, 0.0859], ["Si", 0.5041, 0.5004, 0.0854], ["Si", 0.7446, 0.7534, 0.0866], ["Si", 0.1287, 0.3751, 0.0452], ["Si", 0.3745, 0.1236, 0.0411], ["Si", 0.13, 0.88, 0.0387], ["Si", 0.3838, 0.631, 0.0418], ["Si", 0.6256, 0.3752, 0.039], ["Si", 0.8732, 0.1235, 0.0443], ["Si", 0.6276, 0.8811, 0.0394], ["Si", 0.8801, 0.6297, 0.0477], ["Si", 0.9773, 0.2729, 0.0051], ["Si", 0.2731, 0.9863, 0.9924], ["Si", 0.9758, 0.7723, 0.0015], ["Si", 0.2786, 0.4771, 0.0046], ["Si", 0.4806, 0.2614, 0.9959], ["Si", 0.775, 0.9874, 0.9955], ["Si", 0.4833, 0.7782, 0.9951], ["Si", 0.7798, 0.4921, 0.003], ["O", 0.2041, 0.5745, 0.7166], ["O", 0.7163, 0.907, 0.8217], ["O", 0.5136, 0.2002, 0.9503], ["Mg", 0.6734, 0.1674, 0.9141], ["Mg", 0.7432, 0.6269, 0.5957], ["O", 0.7467, 0.2657, 0.5553], ["Mg", 0.8421, 0.3479, 0.6895], ["O", 0.4692, 0.3293, 0.5574], ["O", 0.6238, 0.696, 0.645], ["Mg", 0.7895, 0.5909, 0.7313], ["O", 0.0863, 0.6336, 0.6479], ["O", 0.6828, 0.7553, 0.4792], ["O", 0.6889, 0.4466, 0.7127], ["O", 0.3812, 0.884, 0.9796], ["O", 0.9519, 0.5126, 0.7143], ["O", 0.2495, 0.0919, 0.6267], ["O", 0.2833, 0.6342, 0.8012], ["Mg", 0.84, 0.8258, 0.7703], ["Mg", 0.9711, 0.1078, 0.732], ["Mg", 0.9009, 0.3521, 0.9205], ["Mg", 0.1384, 0.8683, 0.871], ["Mg", 0.2846, 0.6953, 0.5333], ["O", 0.7179, 0.4026, 0.8111], ["O", 0.726, 0.3407, 0.9055], ["O", 0.0173, 0.7489, 0.769], ["O", 0.0832, 0.8809, 0.5837], ["Hf", 0.5865, 0.6292, 0.5177], ["O", 0.4846, 0.4857, 0.8984], ["Mg", 0.3928, 0.1913, 0.6479], ["Hf", 0.1043, 0.1526, 0.907], ["Mg", 0.1895, 0.9998, 0.6819], ["Mg", 0.613, 0.597, 0.9234], ["O", 0.7324, 0.6243, 0.8754], ["Mg", 0.3285, 0.2389, 0.5391], ["O", 0.2654, 0.0689, 0.5324], ["Mg", 0.4037, 0.1309, 0.9039], ["Mg", 0.821, 0.4103, 0.5158], ["O", 0.2283, 0.5057, 0.8741], ["Mg", 0.66, 0.7398, 0.8334], ["Mg", 0.8216, 0.1457, 0.515], ["Mg", 0.1037, 0.4646, 0.6717], ["O", 0.8777, 0.3805, 0.9874], ["O", 0.5312, 0.2126, 0.864], ["Mg", 0.8799, 0.0025, 0.8401], ["Mg", 0.3731, 0.4552, 0.5921], ["Mg", 0.3535, 0.9321, 0.508], ["O", 0.1435, 0.6054, 0.5505], ["Mg", 0.7396, 0.8285, 0.6659], ["O", 0.8727, 0.874, 0.9867], ["O", 0.3913, 0.7806, 0.7371], ["O", 0.4764, 0.4559, 0.8105], ["O", 0.8996, 0.267, 0.7471], ["Hf", 0.4664, 0.7519, 0.6068], ["O", 0.2348, 0.0431, 0.9461], ["O", 0.2619, 0.7654, 0.9009], ["Hf", 0.1035, 0.4382, 0.5333], ["Mg", 0.6872, 0.0842, 0.6533], ["O", 0.3745, 0.3699, 0.9836], ["O", 0.7936, 0.9855, 0.5385], ["O", 0.8499, 0.7497, 0.7056], ["Mg", 0.7952, 0.2369, 0.799], ["Mg", 0.8729, 0.2924, 0.5995], ["O", 0.7267, 0.5461, 0.538], ["O", 0.987, 0.3452, 0.6461], ["O", 0.6344, 0.953, 0.6948], ["O", 0.9522, 0.4089, 0.5604], ["O", 0.1818, 0.3641, 0.7678], ["O", 0.0345, 0.0089, 0.8758], ["O", 0.7518, 0.5707, 0.9604], ["Mg", 0.3221, 0.4032, 0.9182], ["Hf", 0.5513, 0.5172, 0.666], ["O", 0.2296, 0.5254, 0.9589], ["O", 0.7384, 0.049, 0.9517], ["O", 0.4804, 0.7341, 0.846], ["O", 0.3648, 0.0889, 0.7014], ["O", 0.9274, 0.9873, 0.7768], ["Hf", 0.3179, 0.4977, 0.7592], ["O", 0.1918, 0.2801, 0.4904], ["O", 0.464, 0.3671, 0.6432], ["O", 0.1508, 0.078, 0.7451], ["Hf", 0.0298, 0.6963, 0.7061], ["O", 0.2147, 0.299, 0.6769], ["O", 0.408, 0.3121, 0.7471], ["O", 0.1315, 0.6243, 0.4482], ["O", 0.3667, 0.3818, 0.4478], ["O", 0.672, 0.47, 0.6189], ["Mg", 0.0072, 0.4069, 0.7619], ["O", 0.0344, 0.7203, 0.8685], ["Hf", 0.5773, 0.375, 0.7622], ["O", 0.7543, 0.6675, 0.7854], ["O", 0.8103, 0.9677, 0.6361], ["Mg", 0.0769, 0.4165, 0.8585], ["Hf", 0.4662, 0.9381, 0.7126], ["Mg", 0.2954, 0.7147, 0.6859], ["Hf", 0.2547, 0.2234, 0.7332], ["Mg", 0.0985, 0.9146, 0.7683], ["O", 0.4731, 0.5279, 0.726], ["O", 0.9835, 0.0701, 0.4805], ["O", 0.754, 0.2475, 0.6458], ["O", 0.5119, 0.963, 0.4842], ["O", 0.5355, 0.5396, 0.4673], ["O", 0.3959, 0.8553, 0.6557], ["O", 0.9899, 0.5029, 0.9067], ["O", 0.4774, 0.9846, 0.8734], ["Mg", 0.0486, 0.7028, 0.5934], ["Mg", 0.0931, 0.6551, 0.8135], ["O", 0.032, 0.0934, 0.6715], ["O", 0.1516, 0.8373, 0.7024], ["O", 0.6388, 0.1269, 0.4474], ["O", 0.6039, 0.7746, 0.5615], ["O", 0.8631, 0.8821, 0.4477], ["Mg", 0.8244, 0.5486, 0.8266], ["Mg", 0.655, 0.8983, 0.519], ["O", 0.3509, 0.8395, 0.564], ["O", 0.9992, 0.145, 0.5759], ["O", 0.5261, 0.7345, 0.9475], ["O", 0.0163, 0.2226, 0.958], ["O", 0.2622, 0.242, 0.8962], ["Hf", 0.9039, 0.9328, 0.5856], ["Hf", 0.5988, 0.3787, 0.863], ["Mg", 0.3865, 0.5736, 0.8518], ["O", 0.6232, 0.1989, 0.7773], ["O", 0.9928, 0.5022, 0.8125], ["Hf", 0.5924, 0.0533, 0.8254], ["O", 0.4785, 0.9637, 0.7796], ["O", 0.9994, 0.2658, 0.8736], ["O", 0.5431, 0.135, 0.6203], ["O", 0.2165, 0.3477, 0.576], ["Hf", 0.6087, 0.2951, 0.5977], ["O", 0.4298, 0.6052, 0.5553], ["Hf", 0.1397, 0.6303, 0.9139], ["Mg", 0.4304, 0.8297, 0.9033], ["Mg", 0.1014, 0.1265, 0.5206], ["O", 0.7553, 0.1298, 0.8488], ["Hf", 0.0997, 0.2049, 0.6297], ["O", 0.8021, 0.2825, 0.4722], ["Hf", 0.3738, 0.8131, 0.7999], ["Mg", 0.875, 0.6395, 0.9164], ["O", 0.2909, 0.7834, 0.4788], ["O", 0.9814, 0.4682, 0.4807], ["Mg", 0.239, 0.9647, 0.5848], ["O", 0.0127, 0.706, 0.9569], ["O", 0.3932, 0.605, 0.6391], ["O", 0.2154, 0.8823, 0.8143], ["O", 0.8727, 0.7508, 0.593]]}, "structure_after_r2scan": {"lattice_angstrom": [[10.88, 0.0, 0.0], [0.0, 10.88, 0.0], [0.0, 0.0, 31.282]], "sites_fractional": [["Si", 0.9685, 0.9907, 0.4347], ["Si", 0.2608, 0.2882, 0.4409], ["Si", 0.0248, 0.5188, 0.4375], ["Si", 0.2294, 0.7289, 0.4338], ["Si", 0.5317, 0.023, 0.436], ["Si", 0.7358, 0.2308, 0.4296], ["Si", 0.4712, 0.4851, 0.4285], ["Si", 0.7636, 0.7806, 0.4339], ["Si", 0.122, 0.3776, 0.3921], ["Si", 0.3686, 0.1281, 0.3997], ["Si", 0.1208, 0.8798, 0.3953], ["Si", 0.366, 0.6269, 0.3875], ["Si", 0.6215, 0.3755, 0.3911], ["Si", 0.872, 0.1237, 0.3867], ["Si", 0.6227, 0.8793, 0.3892], ["Si", 0.8719, 0.6243, 0.3967], ["Si", 0.0013, 0.2508, 0.3475], ["Si", 0.2502, 0.0016, 0.3511], ["Si", 0.9982, 0.7496, 0.3502], ["Si", 0.2459, 0.4973, 0.346], ["Si", 0.495, 0.2464, 0.3495], ["Si", 0.7482, 0.9985, 0.345], ["Si", 0.4988, 0.7502, 0.3472], ["Si", 0.7508, 0.5012, 0.3493], ["Si", 0.125, 0.125, 0.3043], ["Si", 0.375, 0.375, 0.3043], ["Si", 0.125, 0.625, 0.3043], ["Si", 0.375, 0.875, 0.3043], ["Si", 0.625, 0.125, 0.3043], ["Si", 0.875, 0.375, 0.3043], ["Si", 0.625, 0.625, 0.3043], ["Si", 0.875, 0.875, 0.3043], ["Si", 0.0, 0.0, 0.2608], ["Si", 0.25, 0.25, 0.2608], ["Si", 0.0, 0.5, 0.2608], ["Si", 0.25, 0.75, 0.2608], ["Si", 0.5, 0.0, 0.2608], ["Si", 0.75, 0.25, 0.2608], ["Si", 0.5, 0.5, 0.2608], ["Si", 0.75, 0.75, 0.2608], ["Si", 0.125, 0.375, 0.2174], ["Si", 0.375, 0.125, 0.2174], ["Si", 0.125, 0.875, 0.2174], ["Si", 0.375, 0.625, 0.2174], ["Si", 0.625, 0.375, 0.2174], ["Si", 0.875, 0.125, 0.2174], ["Si", 0.625, 0.875, 0.2174], ["Si", 0.875, 0.625, 0.2174], ["Si", 0.0, 0.25, 0.1739], ["Si", 0.25, 0.0, 0.1739], ["Si", 0.0, 0.75, 0.1739], ["Si", 0.25, 0.5, 0.1739], ["Si", 0.5, 0.25, 0.1739], ["Si", 0.75, 0.0, 0.1739], ["Si", 0.5, 0.75, 0.1739], ["Si", 0.75, 0.5, 0.1739], ["Si", 0.125, 0.125, 0.1304], ["Si", 0.375, 0.375, 0.1304], ["Si", 0.125, 0.625, 0.1304], ["Si", 0.375, 0.875, 0.1304], ["Si", 0.625, 0.125, 0.1304], ["Si", 0.875, 0.375, 0.1304], ["Si", 0.625, 0.625, 0.1304], ["Si", 0.875, 0.875, 0.1304], ["Si", 0.0048, 0.9984, 0.0863], ["Si", 0.2521, 0.245, 0.0872], ["Si", 0.0049, 0.4992, 0.0886], ["Si", 0.2507, 0.7486, 0.0854], ["Si", 0.5022, 0.9992, 0.0855], ["Si", 0.7479, 0.2488, 0.0863], ["Si", 0.5048, 0.4989, 0.0857], ["Si", 0.7462, 0.7517, 0.0868], ["Si", 0.1291, 0.3731, 0.0452], ["Si", 0.3743, 0.1218, 0.0417], ["Si", 0.1291, 0.8752, 0.0401], ["Si", 0.3839, 0.6283, 0.0419], ["Si", 0.6255, 0.3712, 0.0397], ["Si", 0.8743, 0.1213, 0.0446], ["Si", 0.6284, 0.8787, 0.0398], ["Si", 0.8805, 0.6267, 0.0478], ["Si", 0.9791, 0.2693, 0.0053], ["Si", 0.2708, 0.9824, 0.9951], ["Si", 0.9766, 0.7682, 0.0016], ["Si", 0.2788, 0.4748, 0.0048], ["Si", 0.4811, 0.258, 0.9964], ["Si", 0.7765, 0.9843, 0.9966], ["Si", 0.4829, 0.7768, 0.996], ["Si", 0.7797, 0.4865, 0.0044], ["O", 0.2172, 0.5684, 0.7165], ["O", 0.7265, 0.8988, 0.8209], ["O", 0.5163, 0.1986, 0.9505], ["Mg", 0.68, 0.1625, 0.9134], ["Mg", 0.8088, 0.5575, 0.5879], ["O", 0.7634, 0.2597, 0.5551], ["Mg", 0.8541, 0.3369, 0.6891], ["O", 0.4815, 0.3152, 0.5585], ["O", 0.6227, 0.6859, 0.6473], ["Mg", 0.8053, 0.5791, 0.7329], ["O", 0.1023, 0.6292, 0.6473], ["O", 0.6942, 0.7578, 0.4798], ["O", 0.7038, 0.4373, 0.713], ["O", 0.3806, 0.8828, 0.9821], ["O", 0.9677, 0.5052, 0.7146], ["O", 0.2611, 0.0852, 0.6252], ["O", 0.2938, 0.625, 0.8005], ["Mg", 0.8517, 0.817, 0.7698], ["Mg", 0.9815, 0.1005, 0.7296], ["Mg", 0.908, 0.3447, 0.9204], ["Mg", 0.1489, 0.8633, 0.8686], ["Mg", 0.3009, 0.6726, 0.5302], ["O", 0.7283, 0.3958, 0.8115], ["O", 0.7337, 0.3355, 0.9056], ["O", 0.0302, 0.7407, 0.7681], ["O", 0.0807, 0.8799, 0.5839], ["Hf", 0.5979, 0.6346, 0.5187], ["O", 0.489, 0.4796, 0.8988], ["Mg", 0.4091, 0.1787, 0.6468], ["Hf", 0.1102, 0.1452, 0.9076], ["Mg", 0.1956, 0.9949, 0.6798], ["Mg", 0.6118, 0.5939, 0.9244], ["O", 0.7351, 0.615, 0.8764], ["Mg", 0.339, 0.2296, 0.5398], ["O", 0.2749, 0.0591, 0.5327], ["Mg", 0.4159, 0.1319, 0.9015], ["Mg", 0.8269, 0.3986, 0.5139], ["O", 0.2335, 0.5016, 0.8745], ["Mg", 0.6692, 0.7316, 0.8331], ["Mg", 0.8442, 0.1391, 0.5155], ["Mg", 0.12, 0.4601, 0.6719], ["O", 0.8795, 0.3775, 0.9883], ["O", 0.5428, 0.2102, 0.8632], ["Mg", 0.8914, 0.9954, 0.8384], ["Mg", 0.3874, 0.4453, 0.5931], ["Mg", 0.3574, 0.918, 0.5087], ["O", 0.161, 0.5831, 0.5498], ["Mg", 0.7412, 0.809, 0.6674], ["O", 0.874, 0.8708, 0.9876], ["O", 0.4035, 0.7704, 0.7358], ["O", 0.4875, 0.4508, 0.8105], ["O", 0.9103, 0.2583, 0.7468], ["Hf", 0.4746, 0.7413, 0.6067], ["O", 0.2233, 0.0362, 0.9498], ["O", 0.2674, 0.7626, 0.9017], ["Hf", 0.0996, 0.4185, 0.5398], ["Mg", 0.7047, 0.0657, 0.6517], ["O", 0.376, 0.3676, 0.9843], ["O", 0.8035, 0.9791, 0.537], ["O", 0.8594, 0.7379, 0.7058], ["Mg", 0.8061, 0.2301, 0.799], ["Mg", 0.8863, 0.29, 0.5997], ["O", 0.728, 0.5305, 0.5332], ["O", 0.0013, 0.3432, 0.646], ["O", 0.6465, 0.9421, 0.6955], ["O", 0.9413, 0.4408, 0.567], ["O", 0.1941, 0.3565, 0.7664], ["O", 0.0449, 0.0035, 0.8744], ["O", 0.7486, 0.5647, 0.9619], ["Mg", 0.3257, 0.3994, 0.9187], ["Hf", 0.5673, 0.5096, 0.6657], ["O", 0.2296, 0.522, 0.9589], ["O", 0.7412, 0.0453, 0.9524], ["O", 0.4886, 0.7282, 0.8459], ["O", 0.3782, 0.0813, 0.7007], ["O", 0.9391, 0.9789, 0.7753], ["Hf", 0.331, 0.4885, 0.7584], ["O", 0.2054, 0.2753, 0.4913], ["O", 0.4837, 0.3552, 0.643], ["O", 0.1604, 0.0719, 0.7426], ["Hf", 0.0409, 0.6891, 0.7057], ["O", 0.2291, 0.293, 0.676], ["O", 0.4203, 0.3032, 0.7478], ["O", 0.1305, 0.6225, 0.4494], ["O", 0.3727, 0.3862, 0.4493], ["O", 0.6962, 0.4537, 0.6205], ["Mg", 0.0193, 0.3963, 0.7616], ["O", 0.0453, 0.7154, 0.8659], ["Hf", 0.5893, 0.3676, 0.7621], ["O", 0.7684, 0.6585, 0.7866], ["O", 0.8158, 0.9364, 0.6329], ["Mg", 0.0842, 0.4097, 0.8588], ["Hf", 0.4767, 0.9288, 0.7113], ["Mg", 0.3053, 0.706, 0.6846], ["Hf", 0.268, 0.2153, 0.732], ["Mg", 0.1111, 0.9075, 0.7662], ["O", 0.4874, 0.5159, 0.7253], ["O", 0.9946, 0.0643, 0.4792], ["O", 0.7723, 0.2291, 0.6457], ["O", 0.5112, 0.9625, 0.4836], ["O", 0.5223, 0.5627, 0.4682], ["O", 0.4034, 0.848, 0.6547], ["O", 0.9914, 0.499, 0.9058], ["O", 0.4878, 0.9821, 0.8735], ["Mg", 0.0729, 0.6912, 0.5913], ["Mg", 0.1044, 0.6441, 0.812], ["O", 0.0416, 0.0927, 0.6676], ["O", 0.1605, 0.8328, 0.7017], ["O", 0.6383, 0.1253, 0.4473], ["O", 0.6018, 0.7854, 0.5598], ["O", 0.8692, 0.8821, 0.4467], ["Mg", 0.8369, 0.5411, 0.8285], ["Mg", 0.6562, 0.9048, 0.517], ["O", 0.3451, 0.8204, 0.5645], ["O", 0.0274, 0.1965, 0.5662], ["O", 0.5269, 0.7334, 0.9483], ["O", 0.0181, 0.2197, 0.9579], ["O", 0.2683, 0.2353, 0.897], ["Hf", 0.8983, 0.8911, 0.5816], ["Hf", 0.6078, 0.3774, 0.8631], ["Mg", 0.3932, 0.5665, 0.8514], ["O", 0.6349, 0.1902, 0.7771], ["O", 0.0026, 0.4923, 0.812], ["Hf", 0.6038, 0.0461, 0.8244], ["O", 0.4902, 0.9537, 0.7789], ["O", 0.0064, 0.2595, 0.8739], ["O", 0.5596, 0.1202, 0.6197], ["O", 0.231, 0.3414, 0.5801], ["Hf", 0.623, 0.2819, 0.5981], ["O", 0.4473, 0.5951, 0.5571], ["Hf", 0.1424, 0.6286, 0.9131], ["Mg", 0.4367, 0.8259, 0.902], ["Mg", 0.1181, 0.1237, 0.5161], ["O", 0.766, 0.1208, 0.8488], ["Hf", 0.1186, 0.2082, 0.6274], ["O", 0.811, 0.2711, 0.4716], ["Hf", 0.3848, 0.8037, 0.7982], ["Mg", 0.8731, 0.628, 0.9193], ["O", 0.2943, 0.7744, 0.4782], ["O", 0.9942, 0.4534, 0.4837], ["Mg", 0.2431, 0.9548, 0.5844], ["O", 0.013, 0.7026, 0.9565], ["O", 0.4019, 0.5918, 0.6392], ["O", 0.229, 0.8769, 0.8125], ["O", 0.8907, 0.713, 0.5858]]}, "definitions": "The barrier for holes is the channel's valence edge less the insulator's, and that for electrons is the insulator's conduction edge less the channel's. By our own rule, the glass's valence edge passes over one filled level for every 20 anions, which in oxides usually puts it 0.2 to 0.7 eV under the highest, and with nitrogen can put it further. Its conduction edge passes over up to as many empty levels that are spread over fewer than ten atoms.", "run_times": ["r²SCAN and HSE06 on the channel's crystal in our DFT code (8 atoms): 26 s on 16 vCPUs (Intel Xeon).", "melt, quench and vibrations of the glass with PET-MAD, 6 runs (115 atoms): 2,476 to 5,601 s each on 4 vCPUs (AMD EPYC).", "r²SCAN relaxation of the glass in our DFT code, 6 runs (115 atoms): 113 to 581 s each on 16 vCPUs (AMD EPYC, Intel Xeon).", "levels of the glass in our DFT code, once with HSE06 and twice with dielectric-dependent PBE0, 6 runs (115 atoms): 352 to 670 s each on 16 vCPUs (AMD EPYC, Intel Xeon).", "melt and quench of the insulator on the channel with PET-MAD, 10 runs (233 atoms): 897 to 1,316 s each on 16 vCPUs (AMD EPYC, Intel Xeon).", "r²SCAN relaxation of the stack in our DFT code, 10 runs (233 atoms): 163 to 387 s each on 16 vCPUs (AMD EPYC, Intel Xeon)."]}